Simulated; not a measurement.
{"formula": "CsLiHgS2", "space_group": "Cmme", "property": "point defect", "of": {"defect": "Cs on Hg's site"}, "method": {"name": "r²SCAN+rVV10 supercell at one k-point, searched from several starting structures in PBEsol, corrected for its size, and set against HSE06's band edges", "program": "VASP 6.6.1, with our DFT code for the band edges and the permittivity, and pydefect 0.10.1 for the correction", "known_error": "This sort of defect wasn't checked systematically, but donors' levels deeper than 0.1 eV were 0.4 eV from measured ones on average, and anion vacancies' 0.6 eV, and localised holes were up to 0.8 eV too deep; formation energies were 0.5 eV off for Schottky and Frenkel pairs, nearly all in halides, and a like calculation of neutral oxygen vacancies was 0.8 eV off."}, "notes": ["Charges from +1 to −1 were calculated, in a supercell of 50 atoms whose images lie 9.9 Å apart. There, at one mean-value k-point, away from Γ, VASP relaxed ten defect structures with PBEsol, and then, with r²SCAN+rVV10, the best at each charge that the defect held. A relaxation stops, often at its first step in the second functional, once it is predicted to gain under 4 meV more in the first or 8 meV in the second, and that gain is counted. One that runs out of steps may have up to 50 meV left. The size correction (after Kumagai and Oba) uses a static permittivity of 7.2 to 9.1 by axis.", "This Cs has no valence electron left to give once the defect's charge is −1, so at +1 the further holes are on the host's atoms. Only the nearest neighbours are listed, so longer bonds may be left out. HSE06 often makes so wide a gap too narrow, by a few tenths of an eV or, in the widest, by over 2 eV, so levels may lie further from one edge or both than is given, and one just inside the true gap may be missed. The edges' error also passes into the formation energies of charged states, and of those with a shallow or localised carrier.", "The remaining notes are on the crystal's structure and ground state.", "The gap in r²SCAN+rVV10 is typically 20 to 30% too narrow, by our tests.", "With spin–orbit coupling a gap in r²SCAN+rVV10 is usually too narrow, so it needn't be nearer the real one than the gap without."], "caution": "Some of these results are doubtful; see the notes after them.", "structure": {"cell": {"a": 6.146, "b": 14.265, "c": 6.137}, "sites": [["Cs", "4g", 0, 0.25, 0.26], ["Li", "4a", 0.25, 0, 0], ["Hg", "4d", 0, 0, 0.5], ["S", "8m", 0, 0.1057, 0.7886]], "relaxed_in": "r²SCAN+rVV10", "starting_structure": "a guess, made by putting other elements into another crystal's structure, and relaxing or resizing it with learned potentials"}, "values": {"host_band_gap_eV": 3.49, "stable_charges": [1, 0, -1], "transition_levels": [{"charges": "+1/0", "above_valence_band_eV": null, "below_conduction_band_eV": null}, {"charges": "0/-1", "above_valence_band_eV": 2.0, "below_conduction_band_eV": 1.49, "kind": "hole localised at the defect"}], "formation_energy_with_fermi_level_at_valence_band_top_eV": {"+1": 2.12, "0": 2.31, "-1": 4.3}, "formation_energy_with_fermi_level_in_mid_gap_eV": 2.31, "growth_for_these_energies": {"favours_the_defect": "most", "chemical_potentials_from_elements_at_0_K_eV": {"Cs": -1.94, "Hg": -0.54}, "in_equilibrium_with": ["solid Li₂S from the Materials Project", "solid Cs₂HgS₂ (structure by analogy)", "solid Cs₂S₃ from the Materials Project"]}, "opposite_growth": {"chemical_potentials_from_elements_at_0_K_eV": {"Cs": -2.24, "Hg": 0.0}, "in_equilibrium_with": ["elemental Hg", "solid Li₂S from the Materials Project", "solid Cs₂Hg₃S₄ from the Materials Project"], "adds_to_formation_energy_eV": 0.84}, "unpaired_electrons": {"+1": 0, "0": 1, "-1": 0}, "capture_of_a_carrier": {"charge_before": 0, "captures": "electron", "zero_phonon_line_eV": 1.49, "relaxation_energy_eV": 0.77, "mean_phonon_energy_meV": 23, "huang_rhys_factor": null, "classical_barrier_to_nonradiative_capture_eV": 0.17, "emission_peak_if_radiative_eV": 0.73, "emission_width_at_300_K_eV": 0.48}}, "ground_state": {"method": "r²SCAN+rVV10", "program": "our DFT code", "energy_above_hull_meV_per_atom": 0, "magnetic_order": "none"}, "notes_on_the_results": {"notes": ["Aligned by the mean electrostatic potential, HSE06's valence-band top lies 0.43 eV below r²SCAN+rVV10's, and its conduction-band bottom 0.18 eV above r²SCAN+rVV10's, whose gap is 2.88 eV with the supercell's settings. These values leave out spin–orbit coupling, which narrows the ground state's gap by 0.20 eV. Unless it is said below, a deep level stays put while those edges move, so its depth changes by that edge's shift.", "The level (+1/0) isn't settled, since if the localised hole comes out too deep, it comes out too near the valence band. The crossing (+1/−1) doesn't depend on that, and lies 1.09 eV above the valence-band top. At the level (0/−1) the hole is localised on a pair of S that were 5.33 Å apart. Its energy is taken from the orbital that it empties, in the distorted cell with that orbital filled, since r²SCAN would spread it out, and moves with the valence-band top from r²SCAN to HSE06.", "At a charge of −1, it has 5 S at 3.06 to 3.65 Å, 2 Li at 3.17 to 3.24 Å, 1 Cs at 3.31 Å and 2 Hg at 3.34 to 3.43 Å, where Hg had 2 S at 2.33 Å, 2 Hg at 3.07 Å and 1 Li at 3.43 Å, and lies 1.3 Å off the site, and one Cs atom has moved 0.8 Å away from the defect's site. At a charge of +1, it has 2 S at 2.63 Å, where Hg had 2 S at 2.33 Å. At a charge of 0 the defect has the localised hole. It is shared by two S, which close from 5.33 to 4.93 Å and hold 38% of its orbital each.", "At a charge of 0 the defect can capture an electron from the conduction-band bottom, which frees 1.49 eV. The atoms then move, by 18.7 amu^½ Å in mass-weighted distance, and give 0.77 eV to phonons, so the emission peaks at 0.73 eV. Of that relaxation, 0.22 eV is the correction for the cell's size, mostly for the ions' polarisation beyond it. The motion and its forces are only those within the cell. By the forces that set off that motion, the phonons' mean energy is 23 meV, and so the Huang–Rhys factor is 33. That makes the band 0.31 eV wide at half its height in the cold, and 0.48 eV at 300 K. The two states' parabolas cross 0.17 eV up, which is the classical barrier to capture without light. Any error in HSE06's gap passes into these energies. Stiff modes rule the phonons' mean energy, and far softer ones the atoms' motion, so that Huang–Rhys factor can't be trusted. The electron is taken from its band's edge, though by this method it first traps itself in this crystal, by 0.42 eV, which would lower the zero-phonon line by as much. In our tests in GaN, this method's emission peaks were 0.15 to 0.9 eV too low.", "By this method a hole also traps itself in the perfect crystal, by 0.19 eV, so no more than the rest of its depth binds it to the defect.", "These numbers aren't settled, and are only for information. Counted from the valence-band top, the runs put the level (+1/0) at 0.18 eV.", "The supercell's shape and volume were held, and the strain around this Cs reaches its images, so the formation energies may be too high or too low.", "The remaining notes are on the crystal's structure and ground state.", "Learned potentials relaxed some other structures of this formula and put them higher, and DFT didn't calculate them, so one may still be lower."]}, "run_times": {"this_property": ["Our DFT code, r²SCAN single point, 2 runs (10 atoms): 8 s (36 k-points) and 15 s (144 k-points) on 4 vCPUs (Intel Xeon).", "Our DFT code, r²SCAN single point with band energies, 4 runs (10 atoms): from 5 s (90 k-points, bands at 4 k-points) to 22 s (36 k-points, bands at 64 k-points) on 4 vCPUs, summing to 54 s.", "Our DFT code, HSE06 single point with band energies (10 atoms, 36 k-points, bands at 4 k-points): 46 s on 16 vCPUs (AMD EPYC).", "Our DFT code, r²SCAN DFPT Γ-point phonons, permittivity and Born charges with their ground state (10 atoms, 36 k-points, further k-points of its own for the field's response): 15 s on 16 vCPUs (AMD EPYC).", "pydefect, finite-size charge corrections, 14 runs: 1 to 3 s each on 4 vCPUs (AMD EPYC), summing to 29 s.", "Its runs, timed or not, include those on the perfect crystal, and any on an element, but not those behind its hull of competing phases."]}}